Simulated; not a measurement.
{"material": "A free film of anatase (I4₁/amd) TiO2 with (110) faces, 12 layers of cations thick, at its crystal's own lattice, bare", "series": ["A free film of TiO2, about 1.5 nm thick, at its crystal's own lattice, bare. What changes is the phase and its face.", "A free film of anatase (I4₁/amd) TiO2 with (110) faces, at its crystal's own lattice, bare. What changes is the thickness.", "A free film of anatase (I4₁/amd) TiO2 with (110) faces, 12 layers of cations thick, at its crystal's own lattice, with both faces ended alike. What changes is the ending."], "method": "Plane-wave PAW DFT in VASP 6.6.1, with static nuclei and a 600 eV cutoff, on a neutral periodic film of Ti12O24 with 14 Å of vacuum and a dipole correction. It was cut from the crystal's r²SCAN+rVV10 structure (indexed on a cell of 3.775, 3.775 and 9.530 Å at 90.0°, 90.0° and 90.0°), with a face of 5.338 × 5.462 Å at 60.7°. Energies are on a 3×3 k-mesh. Levels are on a 2×2 one with Γ, which can miss a band's edge, and so are HSE06's energies, as differences from r²SCAN+rVV10's. One-shot HSE06 is HSE06's energy and levels on r²SCAN+rVV10's orbitals, without self-consistency. There is no vibrational energy, substrate or electrode. The learned potential PET-MAD, with an electrostatic term of ours, relaxed 149 arrangements of a face on 1 cut between the layers of cations, with the inside held, and then 10 whole films. With its steps, r²SCAN+rVV10 relaxed 1 structure. No larger cell was searched, and no other phase unless the film fell into it. Every atom was free, with no symmetry. The other functionals' values are single points on that structure and on its crystal's. By our own marks, a film keeps its phase if at most a twentieth of its middle layers' bonds break, as few are new, and as vectors they lie within 0.35 Å of the crystal's on average. A bond that moves by over 1.2 Å counts as broken.", "known_errors": ["r²SCAN+rVV10's bare surface energies, as means over Wulff shapes, against 17 measured on oxides, nearly all by calorimetry on powders: 28% off on average (our mark is 25%), and 7 are too large in size; the changes between them are 79% off (mark 50%), and 37 of 49 go the right way. This missed our marks. The measurements disagree too: monoclinic ZrO2 has 3.45 J/m² by its heat of solution (Radha et al., 2009), and 1.93 by that of adsorbing water (Drazin and Castro, 2015).", "r²SCAN+rVV10's shifts of the outer atoms, against 18 from diffraction on TiO2, Al2O3, MgO and ZnO: 64% off on average (our mark is 40%), and 12 are too large in size; 16 of 18 have the right sign. This missed our marks.", "The crystals' ionisation energies in HSE06, one-shot or self-consistent, against 9 from photoemission on oxides and GaN: 7% off on average (our mark is 10%), and 3 are too large in size; the changes between them are 71% off (mark 50%), and 24 of 27 go the right way. This missed our marks.", "A search with twice the effort, from another seed, found a lower form, by over 0.02 J/m², in 0 of 40 bare films that keep their phase. The largest gain was 0.00 J/m², or 0% of their mean surface energy.", "The records give the forms so found, but a film with no such start may have missed as much.", "In PBEsol, Quantum ESPRESSO's energies for each area differ from VASP's by 1.1% on average, in 82 of our bare films.", "On average over the 83 of our bare TiO2 films that had both, one-shot HSE06 differs from self-consistent HSE06 by 1.2% in the energy for each area, -0.04 eV (-0.4%) in the ionisation energy and +0.40 eV (+10.1%) in the gap.", "All these functionals put the anatase, brookite and α-PbO₂-type crystals under rutile, but calorimetry has the first two 27 and 7 meV per cation over it (Ranade et al., 2002), so comparisons of TiO2's phases are biased against rutile."], "thickness_at_the_crystal's_density_nm": 1.6, "r²SCAN+rVV10_phase": "Of the 36 bonds that its middle has as cut, it has broken 0, and it has made 0 new. As vectors they lie 0.10 Å from the crystal's. The coordination there is 5.9. So it keeps its phase.", "energies": {"about": "The film's energy over that of its crystal, for the area of its two faces, so it's their mean.", "surface_energy_J_per_m2": {"r²SCAN+rVV10": 1.517, "r²SCAN": 1.327, "PBEsol": 1.193, "LDA": 1.422, "one-shot HSE06": 1.216, "HSE06": 1.229, "spread_as_percent_of_the_main_value": 21}, "the_compound's_usual_phase": "rutile (P4₂/mnm)", "the_film's_energy_over_that_phase's_crystal_meV_per_cation": {"r²SCAN+rVV10": 397.1, "r²SCAN": 308.7, "PBEsol": 252.2, "LDA": 340.3, "one-shot HSE06": 231.4, "HSE06": 233.5}, "its_own_crystal's_part_of_that_meV_per_cation": {"r²SCAN+rVV10": -4.3, "r²SCAN": -42.5, "PBEsol": -63.4, "LDA": -35.8, "one-shot HSE06": -90.5, "HSE06": -91.7}}, "r²SCAN+rVV10_stress": {"about": "The film's stress beyond its crystal's, as the mean of its two faces. It's positive where a face would shrink, and x is along the cell's first axis.", "surface_stress_N_per_m": {"xx": -1.3, "yy": 0.7, "xy": -0.98}}, "levels_eV": {"the_top's_vacuum_over_the_bottom's": {"r²SCAN+rVV10": -0.01, "r²SCAN": -0.01, "PBEsol": -0.01, "LDA": -0.01, "HSE06": -0.01}, "about_the_edges": "Against the vacuum beside each face. The film's own edges are its last filled and first empty levels, wherever in the film they lie. The crystal's edges are those of the bulk, placed by the mean potential at the middle layers' cations, so they leave out surface states and confinement.", "the_film's_own_edges": {"r²SCAN+rVV10": {"top": {"ionisation_energy": 7.27, "electron_affinity": 4.55}, "bottom": {"ionisation_energy": 7.28, "electron_affinity": 4.56}, "gap": 2.72}, "one-shot HSE06": {"top": {"ionisation_energy": 7.97, "electron_affinity": 3.71}, "bottom": {"ionisation_energy": 7.98, "electron_affinity": 3.72}, "gap": 4.26}, "HSE06": {"top": {"ionisation_energy": 7.99, "electron_affinity": 4.12}, "bottom": {"ionisation_energy": 8.0, "electron_affinity": 4.13}, "gap": 3.87}}, "the_crystal's_edges": {"r²SCAN+rVV10": {"top": {"ionisation_energy": 7.28, "electron_affinity": 4.75}, "bottom": {"ionisation_energy": 7.29, "electron_affinity": 4.76}, "gap": 2.53}, "one-shot HSE06": {"top": {"ionisation_energy": 7.99, "electron_affinity": 3.92}, "bottom": {"ionisation_energy": 7.99, "electron_affinity": 3.93}, "gap": 4.06}, "HSE06": {"top": {"ionisation_energy": 8.01, "electron_affinity": 4.34}, "bottom": {"ionisation_energy": 8.02, "electron_affinity": 4.34}, "gap": 3.68}}}, "r²SCAN+rVV10_structure": {"about": "Coordinations are Hoppe's effective ones, with their weighted bond lengths. An anion's charge is Bader's, with its hydrogens'. A face's anions are those down to 1.2 Å under its outer layer of cations.", "space_group_within_0.05_A": "P-1", "its_cut_leaves_two_like_faces": true, "the_crystal": {"coordination": 6.0, "bond_A": 1.945, "bader_charge_e": 2.36, "anions": ["4 O on 3 cations at 1.95 Å, -1.18 e"]}, "layers_of_cations_from_the_top": {"coordination": [4.0, 5.4, 5.9, 5.9, 5.9, 5.9, 5.9, 5.9, 5.9, 5.9, 5.4, 4.0], "bond_A": [1.812, 1.958, 1.93, 1.95, 1.941, 1.944, 1.944, 1.941, 1.95, 1.929, 1.958, 1.812], "bader_charge_e": [2.21, 2.28, 2.35, 2.35, 2.36, 2.35, 2.35, 2.36, 2.35, 2.35, 2.28, 2.21]}, "spacings_between_them_A": [0.775, 1.673, 1.121, 1.49, 1.213, 1.449, 1.213, 1.49, 1.122, 1.673, 0.775], "their_changes_from_the_crystal's_percent": [-41.9, 25.4, -16.0, 11.6, -9.1, 8.6, -9.1, 11.6, -15.9, 25.4, -41.9], "each_face's_anions_and_any_foreign_ones_inside": {"top": ["2 O on 2 cations at 1.85 Å, -1.08 e", "1 O on 3 cations at 1.95 Å, -1.17 e"], "bottom": ["2 O on 2 cations at 1.85 Å, -1.08 e", "1 O on 3 cations at 1.95 Å, -1.17 e"]}, "cell_A": [[5.338, 0.0, 0.0], [2.669, 4.765, 0.0], [0.0, 0.0, 29.2]], "fractional_positions": {"O": "0.1385 0.1236 0.7595; 0.8101 0.8634 0.7506; 0.2733 0.5597 0.7117; 0.8337 0.4077 0.6961; 0.2971 0.9037 0.6618; 0.7051 0.0776 0.6616; 0.2773 0.4157 0.6166; 0.6921 0.5851 0.6103; 0.7937 0.9185 0.5697; 0.2074 0.0870 0.5685; 0.2134 0.5850 0.5239; 0.7981 0.4167 0.5211; 0.7005 0.0833 0.4789; 0.2854 0.9151 0.4761; 0.2913 0.4131 0.4315; 0.7051 0.5815 0.4303; 0.8067 0.9149 0.3897; 0.2214 0.0843 0.3834; 0.7937 0.4224 0.3384; 0.2018 0.5963 0.3382; 0.6651 0.0923 0.3040; 0.2256 0.9403 0.2883; 0.6887 0.6365 0.2494; 0.3604 0.3762 0.2405", "Ti": "0.0152 0.4884 0.7396; 0.0081 0.9905 0.7131; 0.5073 0.4919 0.6558; 0.4978 0.9976 0.6174; 0.9995 0.5003 0.5663; 0.9983 0.0004 0.5248; 0.5004 0.4997 0.4752; 0.4993 0.9997 0.4337; 0.0009 0.5025 0.3827; 0.9916 0.0081 0.3442; 0.4907 0.5095 0.2869; 0.4837 0.0115 0.2604"}}, "run_times": ["a crystal's r²SCAN+rVV10 relaxation in VASP, with steps from PET-MAD, 2 runs (6 atoms): 218 to 370 s each on 8 vCPUs (AMD EPYC, Intel Xeon).", "a search of the faces with the learned potential PET-MAD, 2 runs (36 atoms): 184 to 347 s each on 16 vCPUs (AMD EPYC).", "a film's r²SCAN+rVV10 relaxation in VASP, with steps from PET-MAD (36 atoms): 700 s on 16 vCPUs (Intel Xeon).", "a film's single points in VASP, in r²SCAN+rVV10, r²SCAN, PBEsol and the LDA, with Bader's charges by critic2 (36 atoms): 1,160 s on 16 vCPUs (AMD EPYC).", "a film's one-shot HSE06 single point in VASP, after one in r²SCAN+rVV10 (36 atoms): 557 s on 16 vCPUs (Intel Xeon).", "a film's HSE06 single point in VASP, after one in r²SCAN+rVV10 (36 atoms): 3,064 s on 32 vCPUs (AMD EPYC).", "a crystal's single points in VASP, in r²SCAN+rVV10, r²SCAN, PBEsol and the LDA, with Bader's charges by critic2, 3 runs (6 atoms): 147 to 302 s each on 8 vCPUs (AMD EPYC).", "a crystal's one-shot HSE06 single point in VASP, after one in r²SCAN+rVV10, 3 runs (6 atoms): 56 to 351 s each on 8 vCPUs (AMD EPYC).", "a crystal's HSE06 single point in VASP, after one in r²SCAN+rVV10 (6 atoms): 639 s on 8 vCPUs (AMD EPYC).", "a crystal's HSE06 single point in VASP, after one in r²SCAN+rVV10 (6 atoms): 1,172 s on 16 vCPUs (AMD EPYC).", "a crystal's HSE06 single point in VASP, after one in r²SCAN+rVV10 (6 atoms): 2,179 s on 32 vCPUs (AMD EPYC)."]}